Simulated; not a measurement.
{"subject": "a clean grain boundary", "material": "Zr (hcp)", "boundary": "(20-25)[1-210] symmetric tilt boundary", "method": "Plane-wave PAW DFT in our DFT code, at 0 K, without vibrations or spin–orbit coupling. The cell is a periodic bicrystal of 68 atoms, with two equivalent boundaries about 14 Å apart. r²SCAN relaxed its atoms (to 0.01 eV/Å, from a shaken start in place of the program's test for saddles) and its third vector, with the other two held at r²SCAN's bulk lattice. The boundary's energy is the bicrystal's excess over the perfect crystal, on the same k-points in the plane. The work of separation is the energy to part one boundary into two faces in the same repeat, so it has no plastic work and no larger reconstruction. The faces are as the cut leaves them, and may keep part of the boundary. r²SCAN relaxed the faces on a coarser mesh, and their energy is on the bicrystal's. The values in PBEsol and RPBE are single points on r²SCAN's structures, scaled evenly to each method's own bulk volume. The bicrystal's mesh has 64 k-points, a Gaussian smearing of 0.15 eV is extrapolated to none, and the smooth cutoff's middle is 450 eV in r²SCAN, 450 eV in PBEsol and 450 eV in RPBE. The search for lower electronic states was on for these energies.", "search": "Potentials only proposed the structures. 2,692 trials, many with annealing, varied the grains' slide and the boundary's number of atoms, in repeats of up to 2 coincidence cells. Most ran on the learned potential NEP89, and the learned potential PET-MAD ranked the best. The first two searches, which were independent, ended on the same energy. r²SCAN relaxed 5 candidates, and this is the lowest that ended soundly, or the simplest within 0.003 J/m² plus 0.7% of it. The cut is the weakest that the potential found among 48 flat and wavy ones, with the two weakest compared in r²SCAN.", "lab_check": "This sort missed its lab check, of clean boundaries in metals. The median of three of our higher-energy boundaries stood for a polycrystal. The energies were measured hot, and ours are at 0 K. Works of separation are unchecked.", "our_tests": "These are of samples from all our crystals. Of 62 boundaries searched again, about three times as long and from other seeds, 4 fell by 3 to 5% in energy and no other by over 1%. In 30, grains 1.7 times as thick changed the energy by 1.3% on average (at most 6.5%), and the excess volume by 0.03 Å (10% of its mean). Relaxing 13 again, with no symmetry and the program's own tolerances and test for saddles, left 12 within 0.5%, while one grain of the other transformed. On six, VASP's r²SCAN was within 3% of our DFT code's in the work of separation, and in the energy within 4%, or 0.003 J/m² for a twin of 0.02.", "doubts": ["In our r²SCAN single points the ω phase lies about 15 meV an atom below hcp, so an ω-like core would be favoured.", "Some of these results are doubtful; see the notes after them."], "geometry": {"relation": "The upper grain is the lower one turned by 180° about the boundary's normal.", "disorientation_deg": 73, "lower_grain's_directions": {"x": "[1-210]", "y": "[50-5-4]"}, "r²SCAN_lattice_constants_A": [3.245, 3.245, 5.154], "in_series": ["symmetric tilt about [1-210], at 73° (the tilt angle, which is 0° on (0001))"]}, "boundary_energy_J_m2": {"r²SCAN": 0.54, "PBEsol": 0.451, "RPBE": 0.486}, "work_of_separation_J_m2": {"r²SCAN": 3.17, "PBEsol": 3.34, "RPBE": 2.74}, "agreement": "The methods agree on the sign of the boundary's energy, and span 16% of r²SCAN's value. The methods agree on the sign of the work of separation, and span 19% of r²SCAN's value.", "r²SCAN_plain_faces": {"about": "r²SCAN relaxed the perfect crystal's slab, 14 Å thick or more and in its smallest repeat, at the flat cut on this plane that the potential found weakest. Where the grains' planes differ, it's the mean of their two slabs. The work to those faces is the work of that cleaving less the boundary's energy.", "work_of_cleaving_the_perfect_crystal_J_m2": 3.69, "work_of_separation_to_those_faces_J_m2": 3.15}, "r²SCAN_form": {"about": "A bond joins atoms within 3.9 Å. An atom is disturbed if its nearest shells, of twelve or more atoms, lie, as a root mean square, over a tenth of the shortest bond from their places in either grain. A hole's radius is the distance from its middle to the nearest nucleus. Counts are for one boundary.", "excess_volume_A3_per_A2": -0.02, "repeat_in_coincidence_cells": 1, "repeat's_area_A2": 56.6, "the_boundary's_plane_is": "no mirror or glide plane", "disturbed_atoms_per_nm2": 14.1, "net_bonds_missing_per_nm2": 0.0, "bonds_cut_in_separation_per_nm2": 40.7, "shortest_distances_A": {"bicrystal": {"Zr–Zr": 2.9}, "bulk": {"Zr–Zr": 3.19}}, "roomiest_hole's_radius_A": {"bicrystal": 2.27, "bulk": 2.27}}, "r²SCAN_sites": {"about": "The 12 most disturbed of the boundary's unlike sites, and then the bulk's.", "columns": ["element", "height_over_the_boundary_A", "in_each_repeat", "bonds", "shortest_bond_A", "mean_bond_A", "voronoi_volume_A3"], "rows": [["Zr", 0.0, 1, 12, 2.99, 3.17, 22.3], ["Zr", 0.0, 1, 11, 3.01, 3.11, 21.9], ["Zr", 0.0, 1, 12, 3.24, 3.29, 25.2], ["Zr", 0.0, 1, 13, 3.17, 3.34, 25.6], ["Zr", 1.37, 2, 12, 2.9, 3.22, 23.2], ["Zr", 2.26, 2, 12, 3.01, 3.22, 23.3], ["Zr", 3.07, 2, 12, 3.06, 3.2, 22.9], ["Zr", 3.53, 2, 12, 2.96, 3.24, 23.7], ["Zr", 1.61, 2, 12, 3.04, 3.17, 22.4], ["Zr", 2.84, 2, 12, 3.02, 3.23, 23.7], ["Zr", 3.99, 2, 12, 3.04, 3.21, 23.2], ["Zr", 1.59, 2, 12, 3.19, 3.27, 24.7], ["Zr", "bulk", null, 12, 3.19, 3.22, 23.5]]}, "r²SCAN_other_forms": [{"repeat_in_coincidence_cells": 1, "boundary_energy_J_m2": 0.556, "excess_volume_A3_per_A2": 0.0}], "r²SCAN_structure": {"about": "The relaxed bicrystal, in Cartesian Å. One boundary lies at z = 14.11, and the other at about 0.", "cell": [[3.245, 0.0, 0.0], [1.623, 17.427, 0.0], [0.0, 0.0, 28.222]], "atoms": ["Zr 0.81 5.21 0.00", "Zr 4.06 9.46 0.00", "Zr 2.43 14.75 0.00", "Zr 0.81 2.04 0.00", "Zr 2.91 11.86 1.37", "Zr 4.08 17.13 1.59", "Zr 2.52 7.33 1.61", "Zr 2.44 4.03 2.26", "Zr 4.19 14.16 2.84", "Zr 1.01 9.64 3.07", "Zr 0.85 1.78 3.53", "Zr 0.87 6.33 3.99", "Zr 2.55 16.38 4.42", "Zr 2.53 11.93 4.51", "Zr 2.53 4.02 5.42", "Zr 2.57 8.70 5.52", "Zr 4.16 14.19 6.07", "Zr 2.53 1.07 6.28", "Zr 4.16 11.07 7.05", "Zr 0.92 6.36 7.06", "Zr 2.53 16.35 7.83", "Zr 0.92 3.24 8.04", "Zr 2.57 8.73 8.59", "Zr 2.53 13.41 8.69", "Zr 2.53 5.50 9.60", "Zr 2.55 1.04 9.69", "Zr 4.11 11.10 10.12", "Zr 4.10 15.65 10.58", "Zr 1.01 7.78 11.04", "Zr 0.95 3.26 11.27", "Zr 2.44 13.40 11.85", "Zr 2.52 10.10 12.50", "Zr 0.83 0.30 12.52", "Zr 2.91 5.57 12.74", "Zr 4.06 12.22 14.11", "Zr 0.81 7.97 14.11", "Zr 2.43 2.67 14.11", "Zr 4.06 15.39 14.11", "Zr 1.96 5.57 15.48", "Zr 0.79 0.30 15.70", "Zr 2.35 10.10 15.73", "Zr 2.42 13.40 16.37", "Zr 0.68 3.26 16.96", "Zr 3.85 7.78 17.18", "Zr 4.01 15.65 17.64", "Zr 4.00 11.10 18.10", "Zr 2.32 1.04 18.53", "Zr 2.33 5.50 18.62", "Zr 2.34 13.41 19.53", "Zr 2.30 8.73 19.64", "Zr 0.70 3.24 20.18", "Zr 2.34 16.35 20.40", "Zr 0.70 6.36 21.16", "Zr 3.95 11.07 21.17", "Zr 2.34 1.07 21.94", "Zr 3.95 14.19 22.16", "Zr 2.30 8.70 22.70", "Zr 2.34 4.02 22.80", "Zr 2.33 11.93 23.71", "Zr 2.32 16.38 23.80", "Zr 0.75 6.33 24.23", "Zr 0.77 1.78 24.69", "Zr 3.85 9.64 25.15", "Zr 3.92 14.16 25.38", "Zr 2.42 4.03 25.96", "Zr 2.35 7.33 26.61", "Zr 4.03 17.13 26.63", "Zr 1.96 11.86 26.85"]}, "notes_on_the_results": {"doubts": ["With all its atoms free, the cleaved cell's thin grains or its second boundary changed, and r²SCAN's work of separation was 2.80 J/m². So the half of it around that boundary was held, which can leave the work a few per cent high.", "The grains are distorted even in their middles (an atom's neighbours lie up to 0.16 Å from their places), so the two boundaries interact. ", "Its other forms may differ from it only in their grains' thickness.", "In r²SCAN the cleaved cell is spin-polarised."]}, "run_times": ["search for the boundary's low forms, on the learned potential NEP89 (in LAMMPS) and the learned potential PET-MAD, 2 runs: 609 to 660 s each on 16 vCPUs (AMD EPYC, Intel Xeon).", "r²SCAN relaxation of the bulk, in our DFT code (2 atoms): 30 s on 16 vCPUs (AMD EPYC).", "r²SCAN relaxation of one form of the boundary, with single points of it and of the perfect crystal, in our DFT code, 5 runs (68 to 72 atoms): 272 to 832 s each on 16 vCPUs (AMD EPYC, Intel Xeon).", "r²SCAN single points of the bicrystal and the perfect crystal, in our DFT code (68 atoms): 4,794 s on 16 vCPUs (Intel Xeon).", "search for the weakest cut, on the learned potential PET-MAD, 2 runs (68 atoms): 51 to 96 s each on 16 vCPUs (AMD EPYC, Intel Xeon).", "r²SCAN relaxation and single point of the cleaved cell, in our DFT code (68 atoms): 15,724 s on 16 vCPUs (Intel Xeon).", "r²SCAN relaxation and single point of the cleaved cell, in our DFT code, 3 runs (34 to 68 atoms): 215 to 493 s each on one H100.", "PBEsol relaxation of the bulk, in our DFT code (2 atoms): 18 s on 16 vCPUs (AMD EPYC).", "PBEsol single points of the bicrystal and the perfect crystal, in our DFT code (68 atoms): 32 s on one H100.", "PBEsol single point of the cleaved cell, in our DFT code (68 atoms): 35 s on one H100.", "RPBE relaxation of the bulk, in our DFT code (2 atoms): 19 s on 16 vCPUs (AMD EPYC).", "RPBE single points of the bicrystal and the perfect crystal, in our DFT code (68 atoms): 34 s on one H100.", "RPBE single point of the cleaved cell, in our DFT code (68 atoms): 113 s on one H100.", "r²SCAN single points of the bicrystal and the perfect crystal, in our DFT code (72 atoms): 61 s on one H100.", "search for the perfect crystal's weakest flat cut, on the learned potential PET-MAD (34 atoms): 22 s on 8 vCPUs (Intel Xeon)."]}